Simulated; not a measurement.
{"formula": "Rb2LaPuSe4", "space_group": "P2/m", "property": "electric field gradients and quadrupole couplings", "method": {"name": "r²SCAN+rVV10", "program": "dft", "known_error": "In our tests on 74 crystals, none a known magnet or with a U, 83 quadrupole couplings lay typically 10% from the measured ones, but small ones can be far off, and in four salts with nearly degenerate d orbitals Fe's Mössbauer splittings were mostly 1.6 to 3 times too large."}, "notes": ["The gradients are for atoms at rest. Vzz is the tensor's principal value of largest size. A coupling is the size of eQVzz/h, for the isotope's tabulated quadrupole moment Q (Stone, IAEA, INDC(NDS)-0833, 2021). A site's number counts its element's sites in the structure's order.", "Spin–orbit coupling is left out, which can move the gradients at and beside Pu. In our tests it moved some heavy elements' by next to nothing, and Bi's in Bi₂Se₃ by over half.", "The gradients are those of the magnetic state, whose order, uneven filling of the orbitals or slight distortion can give a site a gradient or an asymmetry that the structure's symmetry forbids. Where it makes a site's atoms differ, the largest is given. An NQR line leaves out the hyperfine field of that order, which would split it.", "The remaining notes are on the crystal's structure and ground state.", "A partly filled 5f shell has several states in r²SCAN, and a calculation can end in one that is up to 0.1 eV per atom above the lowest, with another gap and another ranking of the magnetic orders.", "r²SCAN puts the filled 5f levels of plutonium too high and the empty ones too low, so the real gap may be much wider than r²SCAN's.", "With spin–orbit coupling a gap in r²SCAN+rVV10 is usually too narrow, so it needn't be nearer the real one than the gap without.", "r²SCAN+rVV10 can choose the wrong magnetic order, or give one to a crystal that really has none."], "caution": "The crystal's structure or ground state is in some doubt; see the notes after the results.", "structure": {"cell": {"a": 7.609, "b": 4.374, "c": 8.263, "beta": 107.9}, "sites": [["Rb", "1a", 0, 0, 0], ["Rb", "1e", 0.5, 0.5, 0], ["La", "1f", 0, 0.5, 0.5], ["Pu", "1g", 0.5, 0, 0.5], ["Se", "2m", 0.2403, 0, 0.704], ["Se", "2n", 0.2724, 0.5, 0.2998]], "relaxed_in": "r²SCAN+rVV10", "starting_structure": "a calculated one from the Alexandria database"}, "values": {"sites": {"Rb1": {"Vzz_1e21_V_per_m2": -3.96, "asymmetry": 0.13, "isotope": "87Rb", "quadrupole_coupling_size_MHz": 12.8, "highest_NQR_line_MHz": 6.41}, "Rb2": {"Vzz_1e21_V_per_m2": -4.33, "asymmetry": 0.1, "isotope": "87Rb", "quadrupole_coupling_size_MHz": 14.0, "highest_NQR_line_MHz": 7.01}, "La": {"Vzz_1e21_V_per_m2": 4.96, "asymmetry": 0.19, "Vzz_axis": "at 61° to its shortest bond (to Se)", "isotope": "139La", "quadrupole_coupling_size_MHz": 24.7, "highest_NQR_line_MHz": 5.28}, "Pu": {"Vzz_1e21_V_per_m2": null}, "Se1": {"Vzz_1e21_V_per_m2": 1.61, "asymmetry": 0.25}, "Se2": {"Vzz_1e21_V_per_m2": -2.56, "asymmetry": 0.07}}}, "ground_state": {"method": "r²SCAN+rVV10", "program": "dft", "energy_above_hull_meV_per_atom": 0, "magnetic_order": "ferromagnetic", "kind_of_order_is_decided_in_this_method": false}, "notes_on_the_results": {"notes": ["In 10²¹ V/m², Vzz comes out as +9.8 (asymmetry 0.55) at Pu. That isn't given as a value, since the f shell may be partly filled, and this calculation can't be relied on for which of its orbitals are filled.", "The remaining notes are on the crystal's structure and ground state.", "The ground state's moments on plutonium are the spins alone, without the orbital moments that spin–orbit coupling brings. The real moments on plutonium, and their order, may be quite different, or they may vanish.", "The magnetic order is undecided, since the lowest states are too close to rank with confidence."]}, "run_times": {"this_property": ["r²SCAN+rVV10 single point with electric field gradients (8 atoms, 192 k-points, spin-polarised): 70 s on 16 vCPUs (Intel Xeon)."]}}